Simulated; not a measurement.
{"formula": "CdZnSn2Sb4", "space_group": "I-4", "property": "Pockels effect", "method": {"name": "r²SCAN perturbation theory for χ⁽²⁾, the Raman tensors and the Born charges, and r²SCAN+rVV10 finite displacements for the vibrations at Γ, in a clamped cell at 0 K and at low optical frequency", "program": "The DFT code, with our own scripts for combining those by Veithen, Gonze and Ghosez's formula", "known_error": "The error of these figures isn't known, since our tests against measurement counted no such run."}, "caution": "Some of these results are doubtful; see the notes after them.", "values": {"largest_r_pm_per_V": null, "largest_n3r_pm_per_V": null, "largest_n3r_over_the_permittivity_along_the_field_pm_per_V": null}, "structure": {"cell": {"a": 6.395, "c": 12.79}, "sites": [["Cd", "2a", 0, 0, 0], ["Zn", "2c", 0, 0.5, 0.25], ["Sn", "2b", 0, 0, 0.5], ["Sn", "2d", 0, 0.5, 0.75], ["Sb", "8g", 0.2356, 0.2612, 0.1295]], "relaxed_in": "r²SCAN+rVV10", "starting_structure": "a calculated one from the Open Quantum Materials Database"}, "ground_state": {"method": "r²SCAN+rVV10", "program": "dft", "energy_above_hull_meV_per_atom": 4, "magnetic_order": "none"}, "notes_on_the_results": {"notes": ["This run failed a check, so its figures are only in these notes, as calculated, and aren't given as values. In r²SCAN+rVV10 the gap is only 0.06 eV, under our limit of 0.3 eV, below which a response of third order may be far off. In r²SCAN+rVV10 the least direct gap is only 0.06 eV, under our limit of 0.7 eV, below which a response of third order depends strongly on the gap, and may not be converged. In r²SCAN+rVV10 the gap is only 0.06 eV, under our limit of 0.1 eV, below which the response to a field may not be converged.", "The electrons' response keeps r²SCAN's own gap, which is about 0.1 eV on its k-mesh, though a mesh can miss the band edges. The cell is clamped, as above its acoustic resonances, so the part that a piezoelectric strain adds is left out.", "r in pm/V, with its electrons' and its ions' parts in brackets, and x, y and z along a, b and c: r₄₁ = −17.5 (−22.4, +4.90), r₆₃ = −16.5 (−22.2, +5.77), r₅₁ = −1.60 (−1.39, −0.22), r₁₃ = −1.36 (−1.37, +0.02), and symmetry gives the rest.", "The largest coefficient for any polarisation of the light and direction of the field is 19.9 pm/V, for light polarised at θ = 53° from z and φ = 43° from x, and a field at θ = 58° from z and φ = 42° from x. The clamped permittivity along that field is 20.9.", "Of that coefficient, taken as positive, the electrons give +25.8 pm/V and the ions −5.91. The ions' largest parts come from the vibrations at 189 cm⁻¹ (−3.19 pm/V, with its kinetic energy 44% on Sb, 31% on Sn and 24% on Zn) and 193 cm⁻¹ (−1.16 pm/V, with 44% on Zn, 43% on Sb and 12% on Sn).", "The electrons' refractive index n at low frequency is 4.419 for light polarised across c and 4.401 along it. A field E changes the refractive index n by −n³rE/2.", "The product n³r reaches 1712 pm/V, for about the same light and field as r.", "The ratio of n³r to the clamped permittivity along the field reaches 82.1 pm/V, for about the same light and field as r.", "Spin–orbit coupling, which this response leaves out, closes the crystal's calculated gap, and if it closes the real one these values don't hold.", "The remaining notes are on the crystal's structure and ground state.", "In r²SCAN+rVV10, a gap as narrow as this crystal's is often half the real one, or less."]}, "run_times": {"this_property": ["r²SCAN DFPT Raman tensors and χ⁽²⁾ with their ground state (8 atoms, 4×4×4 k-mesh, 8×8×8 k-mesh for the density and further k-points of its own for the field's response): 84 min on 16 vCPUs (AMD EPYC).", "r²SCAN+rVV10 finite-difference Γ-point phonons with their ground state (8 atoms, 128 k-points): 1.7 min on 16 vCPUs (AMD EPYC).", "r²SCAN DFPT permittivity and Born charges with their ground state (8 atoms, 128 k-points, 432-point k-mesh for the density and further k-points of its own for the field's response): 1.7 min on 16 vCPUs (AMD EPYC).", "Together these used 23 vCPU-hours."]}}